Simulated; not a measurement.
{"material": "amorphous Zr₅₄La₂₇Ti₁₉ oxide", "nominal_atomic_percent": {"La": 9.42, "O": 65.1, "Ti": 6.63, "Zr": 18.85}, "how_its_cells_were_made": "The learned potential PET-MAD-S 1.6 cooled 6 melts of about 101 atoms (starting temperature 3900 to 4200 K) at 86 to 93 K/ps, with its pressure corrected to DFT's, to 45% of their starting temperature, and then to 300 K in a few ps. VASP, in r²SCAN+rVV10 without spin, then relaxed each glass's atoms and volume at 0 K. Springs kept the hot anions from pairing. So fast a quench leaves more disorder than a real glass has, and the composition may really crystallise or unmix.", "cell": "Number 4 of 6. One cell's values scatter about the glass's.", "atoms_in_the_cell": {"La": 10, "O": 67, "Ti": 7, "Zr": 19}, "structure": {"method": "A learned potential's quench, last relaxed in r²SCAN+rVV10 by our DFT code.", "cubic_cell_side_angstrom": 11.097, "positions_angstrom": {"La": [[5.34, 1.95, 3.47], [2.57, 5.95, 8.37], [8.6, 2.91, 5.36], [9.91, 8.56, 1.37], [5.41, 8.84, 2.38], [6.23, 0.37, 7.06], [10.09, 9.1, 5.28], [4.36, 5.88, 4.79], [2.26, 0.17, 2.02], [9.64, 6.37, 8.36]], "O": [[0.2, 3.22, 5.7], [0.12, 10.89, 6.22], [3.53, 2.25, 2.05], [1.97, 4.35, 0.59], [6.38, 6.15, 6.85], [6.34, 3.71, 0.46], [5.47, 9.68, 5.5], [7.27, 1.01, 4.67], [0.15, 7.25, 4.57], [9.98, 1.28, 4.18], [4.46, 1.09, 5.6], [3.57, 7.38, 6.84], [6.61, 9.45, 0.49], [4.08, 8.02, 9.68], [9.37, 5.01, 4.62], [10.64, 10.81, 8.75], [2.16, 3.55, 8.08], [9.49, 4.11, 7.52], [0.57, 9.38, 3.01], [1.96, 1.48, 6.73], [8.54, 9.42, 3.3], [0.34, 4.29, 2.85], [4.37, 4.95, 9.91], [8.5, 6.39, 2.07], [2.78, 9.87, 6.51], [8.49, 2.78, 2.65], [9.73, 4.1, 0.73], [2.19, 0.01, 4.32], [3.59, 2.52, 10.36], [7.02, 3.95, 8.95], [0.47, 4.8, 9.5], [4.09, 10.95, 8.39], [7.89, 7.81, 9.05], [3.16, 8.07, 1.41], [0.9, 9.79, 0.21], [4.13, 4.75, 6.86], [5.01, 2.68, 8.07], [3.45, 8.47, 4.09], [1.85, 0.84, 9.62], [9.17, 10.0, 10.71], [8.25, 1.61, 7.48], [8.02, 9.76, 6.72], [4.42, 10.79, 3.11], [5.71, 1.31, 10.31], [0.56, 1.97, 0.48], [0.62, 5.5, 6.87], [10.09, 6.9, 10.62], [8.85, 1.5, 10.47], [6.19, 7.39, 4.27], [3.59, 10.37, 0.05], [5.68, 7.03, 0.45], [8.49, 7.37, 5.65], [1.15, 2.01, 3.08], [6.82, 4.73, 3.38], [9.91, 0.47, 1.63], [2.03, 9.1, 8.84], [7.05, 10.37, 9.22], [6.34, 3.52, 5.89], [3.47, 3.45, 4.57], [10.26, 8.38, 7.65], [2.15, 5.76, 4.0], [0.52, 6.94, 1.77], [6.88, 0.61, 1.9], [3.98, 5.27, 2.23], [2.01, 6.86, 10.58], [10.91, 2.43, 8.87], [5.64, 8.77, 7.91]], "Ti": [[5.96, 4.44, 7.35], [3.76, 8.87, 7.82], [2.37, 8.73, 10.69], [3.77, 10.21, 4.88], [0.32, 3.7, 7.51], [5.33, 3.31, 10.04], [3.87, 0.63, 9.97]], "Zr": [[7.94, 6.31, 3.96], [10.74, 0.34, 10.66], [1.7, 7.78, 3.18], [3.6, 2.71, 6.55], [8.77, 2.76, 8.89], [0.27, 5.28, 4.76], [8.95, 9.62, 8.58], [6.71, 8.16, 6.24], [1.43, 10.88, 7.81], [0.15, 5.56, 0.37], [1.62, 2.99, 10.09], [7.31, 0.22, 11.03], [0.79, 1.26, 5.0], [3.89, 6.17, 0.47], [2.47, 3.83, 2.65], [10.47, 2.53, 2.11], [6.17, 8.37, 9.94], [8.41, 0.31, 3.16], [7.82, 4.4, 1.6]]}}, "density": {"method": "The volume that VASP's r²SCAN+rVV10 gave after the learned potential's quench.", "known_error": "It was 4% from the measured density (root mean square) in 45 oxide glasses and dense films.", "g_per_cm3": 5.5}, "thermal_conductivity": {"method": "Calculated by the harmonic theory of Allen and Feldman, in r²SCAN+rVV10 without spin, by our plane-wave PAW DFT code. That relaxed the cell's atoms again at its volume, to 0.003 eV/Å, and found its force constants by perturbation theory, at 500 eV and Γ. They were interpolated to 4×4×4 wavevectors, with the long-ranged forces of the Born charges. A mode's diffusivity sums its couplings to the others by the heat flux, and we gave that sum's delta function a Gaussian's standard deviation of 1 meV, which is four spacings of the lower half of the modes. The modes have Bose–Einstein statistics, and the structure is frozen at every temperature. Anharmonicity, the long free paths of sound waves, any electrons' heat and a film's interfaces are left out.", "known_error": "It usually reads low, and it failed its check on films. For about 55 bulk oxide glasses at room temperature, it gave a median 0.8 of the measured value, and 0.65 to 1.1 for eight in ten. About a quarter of those were measured as diffusivities, which we multiplied by our own heat capacities. For 19 oxide and nitride films the median was 0.8 too, but that range was 0.5 to 1.6, and it predicted the changes between one laboratory's films no better than assuming none. In–Zn and In–Ga–Zn oxides read 0.45 to 0.75, and no oxide of Hf or Zr could be checked. Other temperatures are nearly unchecked, and the cold values can be much lower still, as Si₃N₄'s was at 100 K.", "at_300_k_w_per_m_k": 0.893, "along_x_y_and_z_at_300_k_w_per_m_k": [0.845, 0.943, 0.891], "by_temperature_w_per_m_k": {"100 K": 0.432, "150 K": 0.613, "200 K": 0.742, "250 K": 0.831, "300 K": 0.893, "400 K": 0.969, "500 K": 1.01, "600 K": 1.03}}, "dielectric_response": {"method": "Perturbation theory in r²SCAN+rVV10 by our DFT code, on a shifted 2×2×2 mesh, with the ions' part from the harmonic modes at Γ. One soft mode can dominate that part in a cell.", "known_error": "These weren't themselves checked against measurements. In 356 oxide cells both constants were a median 2% above those of a method in VASP, whose static constant erred by about 25% against measured oxides. That one was 1.6 to 1.8 times too high for five of nine films with much La or Zr, and only 0.4 to 0.6 of the four highest measured constants, those of Nb₂O₅, SrTa₂O₆, LaLuO₃ and a bismuth borate.", "electronic_dielectric_constant": 4.68, "static_dielectric_constant": 26.2, "mean_born_charges_e": {"La": 4.29, "O": -2.6, "Ti": 4.86, "Zr": 5.11}}, "run_times": ["r²SCAN+rVV10 relaxation, perturbation theory with a field and Allen–Feldman sums in our DFT code (103 atoms): 685 s on 16 vCPUs (AMD EPYC)."]}